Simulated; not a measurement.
{"formula": "AcMnO2S", "space_group": "Cmcm", "property": "band gap", "method": {"name": "HSE06, without phonons or spin–orbit coupling, but for the values that name the coupling", "program": "dft", "known_error": "In our tests on 44 magnetic insulators of 3d metals, HSE06 missed the measured gap, mostly an edge of absorption, by 0.7 eV on average, and was usually too wide."}, "notes": ["Whether the gap is direct is judged in the zone of the magnetic cell, which is twice as large as the crystal's primitive cell and folds its bands.", "Excitations within a partly filled d shell can absorb light far below this gap.", "That is with the moments along c, and is only an estimate, since a magnet's band edges may be other states in the two methods.", "The remaining notes are on the crystal's structure and ground state.", "r²SCAN can choose the wrong magnetic order, or give one to a crystal that really has none."], "values": {"band_gap_eV": 3.26, "gap_type": "indirect", "least_direct_gap_eV": 3.38, "band_gap_with_spin_orbit_eV": 3.25}, "structure": {"cell": {"a": 5.739, "b": 11.878, "c": 5.395}, "sites": [["Mn", "4c", 0, 0.003, 0.25], ["Ac", "4c", 0, 0.6388, 0.25], ["O", "8e", 0.2304, 0, 0], ["S", "4c", 0, 0.2317, 0.25]], "relaxed_in": "r²SCAN", "starting_structure": "a calculated one from the Alexandria database"}, "ground_state": {"method": "r²SCAN", "program": "dft", "energy_above_hull_meV_per_atom": 11, "band_gap_eV": 2.11, "band_gap_with_spin_orbit_eV": 2.1, "magnetic_order": "antiferromagnetic"}, "notes_on_the_results": {"notes": ["The gap with spin–orbit coupling is HSE06's, less the 0.01 eV that the coupling takes from the gap in r²SCAN on this structure."]}, "run_times": {"this_property": ["HSE06 single point with band energies (20 atoms, 12 k-points, bands at 9 k-points, spin-polarised): 40 s on 32 vCPUs (AMD EPYC)."]}}